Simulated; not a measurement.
{"formula": "Ti2Co3Ge", "space_group": "P6_3/mmc", "property": "optical response and colour of a metal", "method": {"name": "r²SCAN", "program": "dft", "known_error": "In our tests on 21 metals, its reflectance near 633 nm missed the measured one by 4 percentage points in the median, but by 19 to 28 in copper, TiN and AuAl₂, and in an earlier test by 38 in VN."}, "notes": ["The spectrum is that of independent particles, without local fields or spin–orbit coupling. The free electrons' damping isn't calculated, but taken as 0.1 eV. The transitions between bands are smeared by 0.1 eV, and their lifetimes, which would smooth peaks and dips, are left out.", "A reflectance is a flat surface's at normal incidence, and the colour is that of its mirror reflection in daylight. They and ε are means over polarisations. The film is free-standing and has that mean ε, and the sunlight is AM1.5G. The sphere is far smaller than the wavelength, and a value for a range is a mean over photon energy.", "These are the figures of the magnetic order that is given, and can change much with that order. The plasma energy and colour can be far off if the moments are false.", "The lowest plasmon is taken as the first energy at which ε₁ rises through zero with an ε₂ under 2, or under 5 if that zero is sharp. The strongest peak of energy loss can lie far higher. Over 8 eV ε₁ often grazes zero, so the plasmon can be many eV wide, and another zero could have counted. Its energy hasn't been tested against measurement.", "The remaining notes are on the crystal's structure and ground state.", "r²SCAN puts the magnetic metals Cr, Fe and Co too low in energy beside many of their compounds, so one that has been made can seem unstable, most of all where that element is among its competing phases."], "caution": "The crystal's structure or ground state is in some doubt; see the notes after the results.", "values": {"unscreened_plasma_energy_of_free_electrons_eV": 2.92, "least_unscreened_plasma_energy_over_polarisations_eV": 2.55, "polarisation_of_plasmon_and_onset": "along c", "lowest_plasmon_eV": 20.32, "interband_onset_eV": null, "reflectance_percent": {"450 nm": 60, "550 nm": 58, "633 nm": 57, "650 nm": 57}, "permittivity_at_633_nm": {"ε1": 1.4, "ε2": 26}, "interband_ε2": {"0.5 eV": 80, "0.75 eV": 61, "1 eV": 53, "1.25 eV": 41, "1.5 eV": 31, "2 eV": 26, "3 eV": 18, "5 eV": 8.3}, "colour_CIELAB": {"L*": 81, "a*": 0, "b*": -2, "C*": 2}, "sunlight_absorbed_by_an_opaque_piece_percent": 38, "daylight_through_a_10_nm_film_percent": 16, "width_of_hyperbolic_range_eV": 0.0, "absorption_of_a_small_sphere_in_water_um2_per_um3": {"400 to 700 nm": 11, "700 to 1350 nm": 4.0}, "mean_interband_ε2_from_800_to_2500_nm": 51}, "structure": {"cell": {"a": 4.819, "c": 7.459}, "sites": [["Ti", "4f", "1/3", "2/3", 0.062], ["Co", "6h", 0.827, 0.654, 0.25], ["Ge", "2a", 0, 0, 0]], "relaxed_in": "r²SCAN", "starting_structure": "a calculated one from the Alexandria database"}, "ground_state": {"method": "r²SCAN", "program": "dft", "energy_above_hull_meV_per_atom": 123, "magnetic_order": "ferrimagnetic", "kind_of_order_is_decided_in_this_method": false}, "notes_on_the_results": {"notes": ["The free electrons' plasma energy is 2.92 eV (2.6 across c and 3.5 along c). The plasmon is given for light polarised along c, where the crystal conducts best. That polarisation's ε₁ first rises through zero at 1.82 eV, but with an ε₂ of 26 that is too damped to count as a plasmon. The lowest zero that is sharp, or has little loss, is the plasmon at 20.32 eV.", "For light polarised along c, the ε₂ of the transitions between bands is already over 1 at 0.3 eV, the lowest energy that is looked at, so no onset is given. A clear window, in which it stays under 1 just above the plasmon, is looked for only where the plasmon lies under 5 eV.", "The absorption of a small sphere of it in water has no strong, clear peak between 0.5 and 5 eV, but rises to 62 μm² per μm³ by 5 eV. The sphere's plasmon needs ε₁ near −3.5 and a small ε₂.", "From 0.38 eV to 1.26 eV, ε₁ is negative for one polarisation and positive for another, and that is the widest of several such stretches. But to count as hyperbolic it has to be larger in size than ε₂ in both, and no such range is 0.05 eV wide. Within that stretch it comes nearest at 0.72 eV, where ε is 16 + 59i across c and −20 + 73i along c.", "The remaining notes are on the crystal's structure and ground state.", "The magnetic order is undecided, since the lowest states are too close to rank with confidence. DFT often gives a metal weak moments that the real one lacks, so this one's may not be real."]}, "run_times": {"this_property": ["r²SCAN single point with independent-particle optics (12 atoms, 700 k-points, 190 bands, k·p interpolation between the k-points, spin-polarised): 84 s on 16 vCPUs (AMD EPYC)."]}}